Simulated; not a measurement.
{"formula": "HgSb4S8", "space_group": "C2/m", "property": "relaxed structure and ground state", "method": {"name": "optB86b-vdW", "program": "VASP 6.6.1", "in_general": "The crystal is relaxed with density functional theory in VASP, a plane-wave PAW code, using optB86b-vdW, a nonlocal van der Waals functional, with spin. DFT starts from a learned potential's guess (PET-MAD or PET-OMat) where that lies near the starting structure, and from the starting structure too where the guess goes far. A few collinear magnetic orders are tried wherever a moment survives, and the relaxation keeps the starting symmetry unless such an order lowers it. All this is at 0 K, for perfectly ordered crystals, without zero-point energy, spin–orbit coupling or a Hubbard U. VASP gives the energies, forces and stresses, and our own optimiser moves the atoms and the cell, with the stress corrected for the finite cutoff."}, "structure": {"cell": {"a": 15.229, "b": 3.92, "c": 11.499, "beta": 115.28}, "sites": [["Hg", "2a", 0, 0, 0], ["Sb", "4i", 0.3346, 0, 0.1529], ["Sb", "4i", 0.3709, 0, 0.5761], ["S", "4i", 0.0257, 0, 0.811], ["S", "4i", 0.0754, 0, 0.5553], ["S", "4i", 0.2255, 0, 0.3615], ["S", "4i", 0.3058, 0, 0.921]], "relaxed_in": "optB86b-vdW", "starting_structure": "a measured one from the Crystallography Open Database", "before_relaxation": {"space_group": "C2/c", "cell": {"a": 21.426, "b": 3.995, "c": 30.154, "beta": 104.26}, "sites": [["Hg", "4a", 0, 0, 0], ["Hg", "4e", 0, 0.4966, 0.25], ["Sb", "8f", 0.0747, 0.062, 0.8695], ["Sb", "8f", 0.0751, 0.4411, 0.1194], ["Sb", "8f", 0.2133, 0.435, 0.0423], ["Sb", "8f", 0.2137, 0.1015, 0.7917], ["S", "8f", 0.0394, 0.0128, 0.6727], ["S", "8f", 0.0387, 0.4879, 0.4226], ["S", "8f", 0.0936, 0.0013, 0.5595], ["S", "8f", 0.0937, 0.4915, 0.3101], ["S", "8f", 0.1814, 0.4673, 0.2278], ["S", "8f", 0.1817, 0.0138, 0.978], ["S", "8f", 0.2224, 0.0226, 0.6487], ["S", "8f", 0.2219, 0.4866, 0.8986]]}}, "values": {"volume_Å3_per_atom": 23.87, "density_g_per_cm3": 5.05, "formation_energy_eV_per_atom": -0.283, "band_gap_eV": 0.95, "least_direct_gap_eV": 1.27, "magnetic_order": "none"}, "measured": ["The calculation began from the structure of COD 9017849 (Borisov et al., Crystallography Reports 55, 224, 2010)."], "notes_on_the_results": {"notes": ["Relaxed HgSb₄S₈: space group C2/m, 13 atoms in the primitive cell, 23.87 Å³ per atom, 5.05 g/cm³", "The crystal began in space group C2/c with 52 atoms in the primitive cell, and ended within 0.03 Å of this higher symmetry.", "Neighbours: Hg has 2 S at 2.37 Å (180° apart) [4 more S at 3.33 Å]. Sb1 and Sb2 have 5 S at 2.51 to 2.80 Å [more S from 3.36 Å]. S1 has 1 Hg at 2.37 Å and 2 Sb at 2.79 Å. S2 has 1 S at 2.10 Å and 2 Sb at 2.80 Å. S3 and S4 have 3 Sb at 2.51 to 2.75 Å. The shortest Sb–Sb distance is 3.87 Å and Hg–Hg 3.92 Å.", "The strongest bonds, judged by their lengths, form layers, and the shortest contact between those is S–S at 3.33 Å.", "DFT ends in this structure both from the starting structure and from a learned potential's guess.", "Formation energy: −0.283 eV per atom, from β-Hg (space group I4/mmm; optB86b-vdW puts this form 20 meV per atom lower than α-Hg), rhombohedral Sb (space group R-3m) and orthorhombic S₈ (space group Fddd).", "Magnetism: no moments survive from a start with parallel spins.", "Band gap (optB86b-vdW): 0.95 eV, indirect, from a point near k = (0.99, 0.23, −0.42) to a point near k = (0.67, 0, −0.12). The least direct gap is 1.27 eV, at a point near k = (0.44, 0.01, −0.16). Here k is in the reciprocal axes of the conventional cell."]}, "run_times": {"this_calculation": ["The learned potential PET-MAD, first guess at the structure, which DFT may not use (52 atoms): 16 s on 4 vCPUs (Intel Xeon).", "VASP, optB86b-vdW single point, 2 runs (52 atoms, 12 k-points, spin-polarised, light settings): 17 to 35 min each on 32 vCPUs (Intel Xeon).", "VASP, optB86b-vdW single point (13 atoms, 24 k-points, spin-polarised, light settings): 98 s on 16 vCPUs (Intel Xeon).", "The learned potential PET-OMat, finite-difference Hessian to precondition DFT's relaxation, 5 runs: from 9 s (13 atoms) to 19 s (52 atoms) on 4 vCPUs, summing to 69 s.", "VASP, optB86b-vdW relaxation, 3 runs (52 atoms): from 45 min (20 k-points, 3 steps) to 88 min (12 k-points, 9 steps) on 32 vCPUs (AMD EPYC), summing to 3.4 h.", "VASP, optB86b-vdW relaxation, 2 runs (13 atoms, 3 steps): 3.0 min (24 k-points) and 6.6 min (81 k-points) on 16 vCPUs.", "VASP, optB86b-vdW single point with band energies (13 atoms, 36 k-points, bands at 222 k-points): 7.3 min on 16 vCPUs (AMD EPYC).", "Together these used 142 vCPU-hours."]}}